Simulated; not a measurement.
{"formula": "Zn2Ga2Bi", "space_group": "I4/mmm", "property": "optical response and colour of a metal", "method": {"name": "r²SCAN", "program": "dft", "known_error": "In our tests on 21 metals, its reflectance near 633 nm missed the measured one by 4 percentage points in the median, but by 19 to 28 in copper, TiN and AuAl₂, and in an earlier test by 38 in VN."}, "notes": ["The spectrum is that of independent particles, without local fields or spin–orbit coupling. The free electrons' damping isn't calculated, but taken as 0.1 eV. The transitions between bands are smeared by 0.1 eV, and their lifetimes, which would smooth peaks and dips, are left out.", "A reflectance is a flat surface's at normal incidence, and the colour is that of its mirror reflection in daylight. They and ε are means over polarisations. The film is free-standing and has that mean ε, and the sunlight is AM1.5G. The sphere is far smaller than the wavelength, and a value for a range is a mean over photon energy.", "The lowest plasmon is taken as the first energy at which ε₁ rises through zero with an ε₂ under 2, or under 5 if that zero is sharp. The strongest peak of energy loss can lie far higher. Over 8 eV ε₁ often grazes zero, so the plasmon can be many eV wide, and another zero could have counted. Its energy hasn't been tested against measurement."], "values": {"unscreened_plasma_energy_of_free_electrons_eV": 8.27, "least_unscreened_plasma_energy_over_polarisations_eV": 5.93, "polarisation_of_plasmon_and_onset": "across c", "lowest_plasmon_eV": 13.27, "interband_onset_eV": null, "reflectance_percent": {"450 nm": 85, "550 nm": 85, "633 nm": 84, "650 nm": 84}, "permittivity_at_633_nm": {"ε1": -44, "ε2": 37}, "interband_ε2": {"0.5 eV": 90, "0.75 eV": 84, "1 eV": 76, "1.25 eV": 68, "1.5 eV": 63, "2 eV": 33, "3 eV": 10, "5 eV": 2.3}, "plasmonic_quality_−ε1/ε2_at_633_nm": 1.2, "colour_CIELAB": {"L*": 94, "a*": 0, "b*": 0, "C*": 1}, "sunlight_absorbed_by_an_opaque_piece_percent": 17, "daylight_through_a_10_nm_film_percent": 9, "width_of_hyperbolic_range_eV": 0.0, "absorption_of_a_small_sphere_in_water_um2_per_um3": {"400 to 700 nm": 4.5, "700 to 1350 nm": 1.5}, "mean_interband_ε2_from_800_to_2500_nm": 76}, "structure": {"cell": {"a": 4.066, "c": 11.801}, "sites": [["Zn", "4e", 0, 0, 0.3946], ["Ga", "4d", 0, 0.5, 0.25], ["Bi", "2a", 0, 0, 0]], "relaxed_in": "r²SCAN", "starting_structure": "a calculated one from the Alexandria database"}, "ground_state": {"method": "r²SCAN", "program": "dft", "energy_above_hull_meV_per_atom": 137, "magnetic_order": "none"}, "notes_on_the_results": {"notes": ["The free electrons' plasma energy is 8.27 eV (9.2 across c and 5.9 along c). The plasmon is given for light polarised across c, where the crystal conducts best. With the transitions between bands, the lowest plasmon lies at 13.27 eV, where that polarisation's ε₁ rises through zero and ε₂, with the free electrons' part, is 0.41.", "For light polarised across c, the ε₂ of the transitions between bands is already over 1 at 0.3 eV, the lowest energy that is looked at, so no onset is given. A clear window, in which it stays under 1 just above the plasmon, is looked for only where the plasmon lies under 5 eV.", "At 633 nm, depending on the polarisation, it reflects 87% across c and 79% along c, a contrast of 8 points.", "The absorption of a small sphere of it in water has no strong, clear peak between 0.5 and 5 eV, but rises to 57 μm² per μm³ by 5 eV. The sphere's plasmon needs ε₁ near −3.5 and a small ε₂.", "From 0.86 eV to 1.38 eV, ε₁ is negative for one polarisation and positive for another. But to count as hyperbolic it has to be larger in size than ε₂ in both, and no such range is 0.05 eV wide. Within that stretch it comes nearest at 1.20 eV, where ε is −66 + 71i across c and 15 + 75i along c."]}, "run_times": {"this_property": ["r²SCAN single point with independent-particle optics (5 atoms, 800 k-points, 400-point k-mesh for the optics, 64 bands, k·p interpolation between the k-points): 28 s on 4 vCPUs (AMD EPYC)."]}}